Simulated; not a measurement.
{"formula": "C16H28N2NiO10S4", "space_group": "P-1", "property": "orbital make-up of the electronic states", "method": {"name": "r²SCAN+rVV10, with Löwdin's projections of the states", "program": "our DFT code", "known_error": "In our tests on 61 crystals, our DFT code and VASP agreed within 0.05 eV on a centre and 1 point on a share nine times in ten, but another choice of orbitals often changes a share by 10 to 60% of itself, and typically moves a centre by 0.1 eV, or by 0.3 for an early metal's d and 0.7 for a metal's p."}, "notes": ["Our DFT code projects the states on free atoms' orbitals, made orthogonal by Löwdin's method, and our own script averages over energy, so counts and shares are approximate.", "A shell's centre is the mean energy of the middle 80% of its filled states, over all its element's atoms, and its marks are the means around their 10% and 90% points. Its count includes its share of the bonds, so a formally empty shell has one too.", "Energies are from the valence-band top, and states are counted down to −12 eV. A shell may have gaps between its marks, so its centre is a mean and needn't be a level. Weight in a distant band can pull a mark far out, and the centre too.", "The shares of the highest filled and the lowest empty state are means over any states that are degenerate with them. Those within 0.3 eV can differ, since a flatter band nearby can outweigh that state.", "The rest of the states lies in shells that aren't named, such as most elements' outer s, or in no orbital, as between the atoms. Most metals' empty p shells aren't projected on, so their neighbours' counts and shares take in part of that weight."], "caution": "Some of these results are doubtful; see the notes after them.", "values": {"filled_shells": {"N 2p": {"electrons_per_atom": 3.3, "centre_eV": -7.94, "lower_mark_eV": -10.7, "upper_mark_eV": -4.5}, "H 1s": {"electrons_per_atom": 0.6, "centre_eV": -6.44, "lower_mark_eV": -10.2, "upper_mark_eV": -3.6}, "Ni 3d": {"electrons_per_atom": 8.7, "centre_eV": -1.06, "lower_mark_eV": -3.3, "upper_mark_eV": -0.1}, "C 2p": {"electrons_per_atom": 2.5, "centre_eV": -6.05, "lower_mark_eV": -9.7, "upper_mark_eV": -3.4}, "O 2p": {"electrons_per_atom": 4.7, "centre_eV": -4.92, "lower_mark_eV": -8.8, "upper_mark_eV": -2.0}, "S 3p": {"electrons_per_atom": 4.3, "centre_eV": -2.98, "lower_mark_eV": -7.0, "upper_mark_eV": -1.1}}, "shares_within_0.3_eV_of_the_valence_band_top_percent": {"Ni 3d": 75, "S 3p": 12, "O 2p": 6, "C 2p": 3, "the rest": 4}, "shares_within_0.3_eV_of_the_conduction_band_bottom_percent": {"C 2p": 40, "O 2p": 30, "S 3p": 20, "H 1s": 1, "Ni 3d": 1, "the rest": 8}, "shares_of_the_highest_filled_state_percent": {"Ni 3d": 69, "S 3p": 23, "O 2p": 4, "C 2p": 2, "the rest": 1}, "shares_of_the_lowest_empty_state_percent": {"C 2p": 41, "O 2p": 30, "S 3p": 20, "H 1s": 1, "the rest": 9}}, "structure": {"cell": {"a": 5.994, "b": 8.304, "c": 12.509, "alpha": 104.06, "beta": 95.77, "gamma": 107.36}, "sites": [["N", "2i", 0.2689, 0.3676, 0.817], ["H", "2i", -0.0112, 0.0568, 0.6724], ["H", "2i", -0.0046, 0.438, 0.7461], ["H", "2i", 0.0092, 0.66, 0.6454], ["H", "2i", 0.0929, 0.7198, 0.1792], ["H", "2i", 0.0966, 0.1335, 0.4963], ["H", "2i", 0.1024, 0.3498, 0.5559], ["H", "2i", 0.2211, 0.8665, 0.3867], ["H", "2i", 0.2146, 0.827, 0.7273], ["H", "2i", 0.306, 0.4666, 0.8924], ["H", "2i", 0.2984, 0.2613, 0.8379], ["H", "2i", 0.3468, 0.7429, 0.5815], ["H", "2i", 0.3809, 0.54, 0.2073], ["H", "2i", 0.414, 0.1671, 0.6496], ["H", "2i", 0.4214, 0.5484, 0.7316], ["Ni", "1a", 0, 0, 0], ["C", "2i", 0.0351, 0.8268, 0.3469], ["C", "2i", 0.017, 0.3191, 0.7613], ["C", "2i", 0.1303, 0.235, 0.5754], ["C", "2i", 0.3036, 0.7607, 0.0247], ["C", "2i", 0.3895, 0.286, 0.6342], ["C", "2i", 0.4303, 0.9316, 0.1188], ["C", "2i", 0.4373, 0.6564, 0.4401], ["C", "2i", 0.4414, 0.4281, 0.7451], ["O", "2i", 0.1804, 0.7167, 0.6685], ["O", "2i", 0.2827, 0.5116, 0.4145], ["O", "2i", 0.3898, 0.6416, 0.0143], ["O", "2i", 0.3836, 0.0559, 0.8216], ["O", "2i", 0.4693, 0.7806, 0.5339], ["S", "2i", 0.0438, 0.7456, 0.9448], ["S", "2i", 0.2998, 0.0911, 0.1366]], "relaxed_in": "r²SCAN+rVV10", "starting_structure": "a measured one from the Crystallography Open Database"}, "ground_state": {"method": "r²SCAN+rVV10", "program": "our DFT code", "energy_above_hull_meV_per_atom": 133, "magnetic_order": "none"}, "notes_on_the_results": {"notes": ["What a shell has below the lowest energy that is counted, as in the 2s bands of N, O and F, is left out, so its count can be short. That limit may run through a band here, so the marks and centres of N 2p and H 1s may depend on it.", "The remaining notes are on the crystal's structure and ground state.", "Its volume ends 6% smaller than in the measured structure from which it began. The calculation leaves out thermal and zero-point expansion.", "In our tests on crystals of molecules, so narrow a gap in r²SCAN+rVV10 was typically 40 to 50% narrower than HSE06's."]}, "run_times": {"this_property": ["Our DFT code, r²SCAN+rVV10 single point with density of states (61 atoms, 60 k-points, 400-point k-mesh for the density of states): 1.8 min on 16 vCPUs (AMD EPYC)."]}}